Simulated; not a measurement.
{"formula": "ZnS", "space_group": "P3m1", "property": "relaxed structure and formation energy", "method": {"name": "r²SCAN", "program": "dft", "known_error": "On compounds other than oxides and halides in our tests, it missed measured formation enthalpies by 0.06 eV per atom and volumes by 1.6% on average. Its competing phases and elements may have used any of our builds. Put on one zero, their energies agreed within 0.13 meV per atom in nine of ten, but about one magnetic run in fifty ended in another state."}, "notes": ["A learned potential took the relaxation's first steps, and DFT finished it. No distortion of lower symmetry was looked for, except any that an order of spins or orbitals brings, so the crystal may be unstable against one.", "The hull is built from a list of measured and predicted phases of these elements, in the same method. Most of those were relaxed by a learned potential and then loosely by DFT, which in a few left the potential's cell as it was.", "A label such as Zn1 counts that element's sites, in the structure's order.", "The formation energy is relative to hcp Zn and orthorhombic S₈.", "The gap in r²SCAN is typically 20 to 30% too narrow, by our tests."], "structure": {"cell": {"a": 3.81, "c": 56.044}, "sites": [["Zn", "1a", 0, 0, 0], ["Zn", "1a", 0, 0, 0.1112], ["Zn", "1a", 0, 0, 0.2778], ["Zn", "1a", 0, 0, 0.4443], ["Zn", "1a", 0, 0, 0.5556], ["Zn", "1a", 0, 0, 0.7778], ["Zn", "1b", "1/3", "2/3", 0.0556], ["Zn", "1b", "1/3", "2/3", 0.2222], ["Zn", "1b", "1/3", "2/3", 0.3888], ["Zn", "1b", "1/3", "2/3", 0.6111], ["Zn", "1b", "1/3", "2/3", 0.7223], ["Zn", "1b", "1/3", "2/3", 0.8889], ["Zn", "1c", "2/3", "1/3", 0.1667], ["Zn", "1c", "2/3", "1/3", 0.3333], ["Zn", "1c", "2/3", "1/3", 0.4999], ["Zn", "1c", "2/3", "1/3", 0.6667], ["Zn", "1c", "2/3", "1/3", 0.8333], ["Zn", "1c", "2/3", "1/3", 0.9445], ["S", "1a", 0, 0, 0.0416], ["S", "1a", 0, 0, 0.1528], ["S", "1a", 0, 0, 0.3194], ["S", "1a", 0, 0, 0.486], ["S", "1a", 0, 0, 0.5972], ["S", "1a", 0, 0, 0.8194], ["S", "1b", "1/3", "2/3", 0.0973], ["S", "1b", "1/3", "2/3", 0.2639], ["S", "1b", "1/3", "2/3", 0.4305], ["S", "1b", "1/3", "2/3", 0.6527], ["S", "1b", "1/3", "2/3", 0.7639], ["S", "1b", "1/3", "2/3", 0.9306], ["S", "1c", "2/3", "1/3", 0.2084], ["S", "1c", "2/3", "1/3", 0.3749], ["S", "1c", "2/3", "1/3", 0.5416], ["S", "1c", "2/3", "1/3", 0.7084], ["S", "1c", "2/3", "1/3", 0.8749], ["S", "1c", "2/3", "1/3", 0.9861]], "relaxed_in": "r²SCAN", "before_relaxation": {"source": "a calculated one from the Materials Project", "space_group": "P3m1", "cell": {"a": 3.807, "c": 56.058}, "sites": [["Zn", "1a", 0, 0, 0], ["Zn", "1a", 0, 0, 0.1112], ["Zn", "1a", 0, 0, 0.2778], ["Zn", "1a", 0, 0, 0.4445], ["Zn", "1a", 0, 0, 0.5556], ["Zn", "1a", 0, 0, 0.7778], ["Zn", "1b", "1/3", "2/3", 0.0556], ["Zn", "1b", "1/3", "2/3", 0.2222], ["Zn", "1b", "1/3", "2/3", 0.3889], ["Zn", "1b", "1/3", "2/3", 0.6111], ["Zn", "1b", "1/3", "2/3", 0.7222], ["Zn", "1b", "1/3", "2/3", 0.8889], ["Zn", "1c", "2/3", "1/3", 0.1667], ["Zn", "1c", "2/3", "1/3", 0.3334], ["Zn", "1c", "2/3", "1/3", 0.5], ["Zn", "1c", "2/3", "1/3", 0.6667], ["Zn", "1c", "2/3", "1/3", 0.8333], ["Zn", "1c", "2/3", "1/3", 0.9445], ["S", "1a", 0, 0, 0.0416], ["S", "1a", 0, 0, 0.1528], ["S", "1a", 0, 0, 0.3194], ["S", "1a", 0, 0, 0.4861], ["S", "1a", 0, 0, 0.5972], ["S", "1a", 0, 0, 0.8194], ["S", "1b", "1/3", "2/3", 0.0973], ["S", "1b", "1/3", "2/3", 0.2638], ["S", "1b", "1/3", "2/3", 0.4305], ["S", "1b", "1/3", "2/3", 0.6527], ["S", "1b", "1/3", "2/3", 0.7638], ["S", "1b", "1/3", "2/3", 0.9306], ["S", "1c", "2/3", "1/3", 0.2083], ["S", "1c", "2/3", "1/3", 0.375], ["S", "1c", "2/3", "1/3", 0.5417], ["S", "1c", "2/3", "1/3", 0.7083], ["S", "1c", "2/3", "1/3", 0.8749], ["S", "1c", "2/3", "1/3", 0.9861]]}}, "values": {"formation_energy_eV_per_atom": -0.981, "energy_above_hull_meV_per_atom": 0, "cohesive_energy_eV_per_atom": 3.19, "band_gap_eV": 2.72, "gap_is_direct": true, "least_direct_gap_eV": 2.72, "density_g_per_cm3": 4.13, "volume_Å3_per_atom": 19.57, "magnetic_order": "none", "dimensions_of_bonding": 3, "is_polar": true, "nearest_neighbours_Å": {"Zn–S": 2.33}, "neighbours": {"Zn1, Zn2, Zn3, Zn4, Zn5, Zn6, Zn7, Zn8, Zn9, Zn10, Zn11, Zn12, Zn13, Zn14, Zn15, Zn16, Zn17 and Zn18": "4 S at 2.33 to 2.34 Å [ZnS₄ tetrahedron]", "S1, S2, S3, S4, S5, S6, S7, S8, S9, S10, S11, S12, S13, S14, S15, S16, S17 and S18": "4 Zn at 2.33 to 2.34 Å"}, "shortest_distances_of_other_pairs_Å": {"Zn–Zn": 3.81}, "lowest_mixture_of_other_formulas": [{"formula": "ZnS2", "space_group": "Pa-3", "share_of_atoms": 0.75, "formation_energy_eV_per_atom": -0.51, "structure_is_from": "the Materials Project"}, {"formula": "Zn", "share_of_atoms": 0.25}], "energy_above_that_mixture_meV_per_atom": -599}, "measured": ["Measured on ZnS (zincblende, F-43m): band gap 3.7 eV (300 K).", "Measured on ZnS (sphalerite, F-43m): band gap 3.6 eV (at Γ).", "Measured on ZnS (β, zincblende, F-43m): band gap 3.84 eV.", "Measured on ZnS (zincblende, F-43m): band gap 3.8 eV (direct).", "Measured on ZnS (cubic, F-43m): band gap 3.8 eV (single crystal).", "Measured on ZnS (β, F-43m): band gap 3.6 eV (0 K).", "Measured on ZnS (sphalerite, F-43m): cohesive energy 3.17 eV per atom.", "Measured on ZnS (phase not stated): cohesive energy 615.51 kJ/mol (enthalpy of atomisation at 298.15 K).", "Measured on ZnS (wurtzite, P63mc): density 4.1 g/cm³ (synthetic).", "Measured on ZnS (α, hexagonal, P63mc): density 3.98 g/cm³.", "Measured on ZnS (phase not stated): density 4.09 g/cm³ (300 K).", "Measured on ZnS (sphalerite, F-43m): formation enthalpy -1.068 eV/atom (298 K).", "Measured on ZnS (β, F-43m): formation enthalpy -203 kJ/mol.", "Measured on ZnS (sphalerite, F-43m): formation enthalpy -205.98 kJ/mol, or -1.0674 eV/atom (298.15 K).", "Measured on ZnS (10-layer polytype, P63mc): volume 19.76 Å³/atom (diffraction).", "Measured on ZnS (8-layer polytype, P63mc): volume 19.71 Å³/atom (diffraction)."], "notes_on_the_results": {"notes": ["Through its 4 S, each Zn shares corners with 12 Zn (Zn–S–Zn 109 to 110°).", "Another structure of this formula, a measured one (COD 9000107) in space group F-43m, lies 1 meV per atom below the crystal, which counts as a tie, and has nearly the same volume.", "No moments survive from a start with parallel spins.", "The band gap is direct, at Γ."]}, "run_times": {"relaxation_and_ground_state": ["The learned potential PET-MAD, first guess at the structure, which DFT may not use (36 atoms): 18 s on 4 vCPUs (AMD EPYC).", "r²SCAN single point, 2 runs (36 atoms): 18 s (100 k-points) and 19 s (36 k-points, spin-polarised) on 16 vCPUs (AMD EPYC).", "r²SCAN relaxation (36 atoms, 36 k-points, 4 steps): 14 s on 16 vCPUs (AMD EPYC).", "r²SCAN single point with band energies, 2 runs (36 atoms, 36 k-points): 9 s (bands at 8 k-points) and 19 s (bands at 28 k-points) on 16 vCPUs (AMD EPYC).", "Together these used 22 vCPU-minutes."]}}